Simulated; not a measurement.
{"formula": "Ag6TaNbS8", "space_group": "P-4m2", "property": "band gap under pressure", "method": {"name": "r²SCAN+rVV10, from cells of slightly less and more volume with the shape and atoms relaxed, at 0 K", "program": "dft", "known_error": "In our tests of r²SCAN on nine mostly stiff crystals without moments, the gap's dE/d ln V was on average 1.0 eV from the measured one and its dE/dP 7 meV per GPa, though a soft crystal's error per GPa can be many times that."}, "notes": ["The slopes leave out spin–orbit coupling, which can change them.", "The remaining notes are on the crystal's structure and ground state.", "r²SCAN+rVV10 puts Cu's and Ag's filled d levels too high, so such a compound's gap is typically 0.6 to 1.1 eV too narrow, and can close."], "caution": "Some of these results are doubtful; see the notes after them.", "values": {"gap_slope_with_pressure_meV_per_GPa": -0.4, "gap_slope_with_log_volume_eV": 0.01, "least_direct_gap_slope_with_log_volume_eV": null, "hydrostatic_bulk_modulus_GPa": 26.2}, "structure": {"cell": {"a": 8.489, "c": 6}, "sites": [["Ag", "1a", 0, 0, 0], ["Ag", "1b", 0.5, 0.5, 0], ["Ag", "4i", 0.2488, 0.2488, 0.5], ["Ta", "1c", 0.5, 0.5, 0.5], ["Nb", "1d", 0, 0, 0.5], ["S", "4j", 0.2253, 0, 0.2743], ["S", "4k", 0.2756, 0.5, 0.2762]], "relaxed_in": "r²SCAN+rVV10", "starting_structure": "a guess, made by putting other elements into another crystal's structure, and relaxing or resizing it with learned potentials"}, "ground_state": {"method": "r²SCAN+rVV10", "program": "dft", "energy_above_hull_meV_per_atom": 37, "band_gap_eV": 1.89, "band_gap_with_spin_orbit_eV": 1.84, "magnetic_order": "none"}, "notes_on_the_results": {"notes": ["With 2% less and more volume (steps of 0.02 in ln V), and the shape and atoms relaxed, the pressure changes by +0.55 and −0.50 GPa, which is a bulk modulus of 26.2 GPa. Each 1% of volume changes a by 0.33% and c by 0.33%.", "The r²SCAN+rVV10 gap changes by 0 meV when squeezed and by 0 meV when stretched, so dE/d ln V is 0.01 eV and dE/dP is −0.4 meV per GPa.", "The least direct gap is given no slope, since the cell folds the bands of a smaller one.", "A slope of under 1 eV in the volume is within the method's error, so even its sign is unsure."]}, "run_times": {"this_property": ["r²SCAN+rVV10 relaxation in a fixed cell, 5 runs (16 atoms, 90 k-points): from 17 s (1 step) to 37 s (4 steps) on 16 vCPUs (AMD EPYC), summing to 2.1 min.", "r²SCAN+rVV10 single point with band energies, 3 runs (16 atoms, 24 k-points, bands at 36 k-points): 15 to 17 s each on 16 vCPUs (AMD EPYC), summing to 48 s.", "Together these used 46 vCPU-minutes."]}}